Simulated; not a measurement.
{"formula": "Ba4Pd3Au", "space_group": "Pmm2", "property": "relaxed structure and formation energy", "method": {"name": "r²SCAN", "program": "dft", "known_error": "On alloys and other crystals with few anions or none in our tests, it missed measured formation enthalpies by 0.05 eV per atom and volumes by 1.5% on average. Its competing phases and elements may have used any of our builds. Put on one zero, their energies agreed within 0.13 meV per atom in nine of ten, but about one magnetic run in fifty ended in another state."}, "notes": ["A learned potential took the relaxation's first steps, and DFT finished it. No distortion of lower symmetry was looked for, except any that an order of spins or orbitals brings, so the crystal may be unstable against one.", "The values with spin–orbit coupling rest on a further run, with no atom moved. All the others leave it out.", "The hull is built from a list of measured and predicted phases of these elements, in the same method. Most of those were relaxed by a learned potential and then loosely by DFT, which in a few left the potential's cell as it was.", "In our tests the cohesive energies of 22 transition metals missed by 0.4 eV per atom on average, and a compound carries its elements' errors in proportion.", "The states at the Fermi level are averaged over about 0.1 eV.", "A label such as Ba1 counts that element's sites, in the structure's order.", "The formation energy is relative to bcc Ba, fcc Pd (ferromagnetic in r²SCAN, unlike the real metal; the moments lower that metal by about 10 meV per Pd atom) and fcc Au.", "Our list of phases has no other structure of this formula, so none was compared."], "values": {"formation_energy_eV_per_atom": -0.638, "energy_above_hull_meV_per_atom": 3, "cohesive_energy_eV_per_atom": 3.62, "band_gap_eV": 0.0, "states_at_fermi_level_per_eV_per_atom": 0.42, "unenhanced_sommerfeld_coefficient_mJ_per_K2_per_mol_of_atoms": 0.98, "density_g_per_cm3": 7.03, "volume_Å3_per_atom": 31.47, "magnetic_order": "none", "formation_energy_with_spin_orbit_eV_per_atom": -0.633, "band_gap_with_spin_orbit_eV": 0.0, "states_at_fermi_level_with_spin_orbit_per_eV_per_atom": 0.42, "dimensions_of_bonding": 3, "is_polar": true, "nearest_neighbours_Å": {"Pd–Au": 2.92, "Pd–Pd": 2.94, "Ba–Pd": 3.28}, "neighbours": {"Ba1": "3 Pd (2 at 3.33 and 1 at 3.44 Å), 4 Au at 3.35 Å and 6 Ba (2 at 4.12 and 4 at 4.26 Å)", "Ba2": "5 Pd (4 at 3.37 and 1 at 3.38 Å), 2 Au at 3.39 Å and 6 Ba (2 at 4.12 and 4 at 4.20 Å)", "Ba3": "7 Pd (2 at 3.31, 4 at 3.34 and 1 at 3.53 Å) and 6 Ba (2 at 3.95 and 4 at 4.20 Å)", "Ba4": "6 Pd (2 at 3.28 and 4 at 3.33 Å), 1 Au at 3.55 Å and 6 Ba (2 at 3.95 and 4 at 4.26 Å)", "Pd1 and Pd2": "2 Pd at 2.94 Å (108° apart) and 7 Ba at 3.28 to 3.44 Å", "Pd3": "2 Au at 2.92 Å (110° apart) and 7 Ba (2 at 3.33, 4 at 3.37 and 1 at 3.53 Å)", "Au": "2 Pd at 2.92 Å (110° apart) and 7 Ba (4 at 3.35, 2 at 3.39 and 1 at 3.55 Å)"}, "lowest_mixture_of_other_formulas": [{"formula": "BaPd", "space_group": "P6_3/mmc", "share_of_atoms": 0.5, "formation_energy_eV_per_atom": -0.589, "structure_is_from": "the Materials Project"}, {"formula": "Ba2PdAu", "space_group": "P2_1/m", "share_of_atoms": 0.5, "formation_energy_eV_per_atom": -0.693, "structure_is_from": "OQMD"}], "energy_above_that_mixture_meV_per_atom": 3}, "structure": {"cell": {"a": 4.433, "b": 4.766, "c": 11.913}, "sites": [["Ba", "1a", 0, 0, 0], ["Ba", "1b", 0, 0.5, 0.2825], ["Ba", "1c", 0.5, 0, 0.5047], ["Ba", "1d", 0.5, 0.5, 0.7692], ["Pd", "1a", 0, 0, 0.7109], ["Pd", "1b", 0, 0.5, 0.5658], ["Pd", "1c", 0.5, 0, 0.2086], ["Au", "1d", 0.5, 0.5, 0.0675]], "relaxed_in": "r²SCAN", "before_relaxation": {"source": "a calculated one from the Alexandria database", "space_group": "Pmm2", "cell": {"a": 4.48, "b": 4.808, "c": 12.026}, "sites": [["Ba", "1a", 0, 0, 0], ["Ba", "1b", 0, 0.5, 0.2827], ["Ba", "1c", 0.5, 0, 0.5034], ["Ba", "1d", 0.5, 0.5, 0.7707], ["Pd", "1a", 0, 0, 0.7103], ["Pd", "1b", 0, 0.5, 0.5667], ["Pd", "1c", 0.5, 0, 0.2102], ["Au", "1d", 0.5, 0.5, 0.0675]]}}, "notes_on_the_results": {"notes": ["The relaxed crystal is itself among the listed phases, one from Alexandria.", "No lower state came from starting with parallel spins."]}, "run_times": {"relaxation_and_ground_state": ["The learned potential PET-MAD, first guess at the structure, which DFT may not use (8 atoms): 12 s on 4 vCPUs (Intel Xeon).", "r²SCAN single point, 5 runs (8 atoms): from 17 s (128 k-points, light settings) to 33 s (128 k-points, spin-polarised, light settings) on 4 vCPUs (AMD EPYC), summing to 2.1 min.", "r²SCAN relaxation (8 atoms, 168 k-points, 5 steps): 15 s on 16 vCPUs (AMD EPYC).", "r²SCAN single point with band energies (8 atoms, 192 k-points, bands at 177 k-points): 18 s on 16 vCPUs (AMD EPYC).", "r²SCAN single point with density of states (8 atoms, 108 k-points, 864-point k-mesh for the density of states): 18 s on 16 vCPUs (AMD EPYC).", "r²SCAN+SOC single point with density of states (8 atoms, 108 k-points, 864-point k-mesh for the density of states): 67 s on 16 vCPUs (AMD EPYC).", "Together these used 41 vCPU-minutes."]}}